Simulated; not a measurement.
{"formula": "Fe4Al13", "space_group": "C2/m", "property": "relaxed structure and ground state", "method": {"name": "r²SCAN+D3", "program": "dft", "in_general": "The crystal is relaxed with density functional theory in a plane-wave PAW code, using r²SCAN+D3, with spin. That is r²SCAN, a meta-GGA functional, with the D3(BJ) correction for dispersion forces. DFT starts from a learned potential's guess (PET-MAD or PET-OMat) where that lies near the starting structure, and from the starting structure too where the guess goes far. A few collinear magnetic orders are tried wherever a moment survives, and the relaxation keeps the starting symmetry unless such an order lowers it. All this is at 0 K, for perfectly ordered crystals, without zero-point energy, spin–orbit coupling or a Hubbard U. D3 adds an attraction between pairs of atoms, whose strength goes by their elements and their numbers of neighbours. It is used with Becke–Johnson damping and without its three-body term. D4 has one, but its pair terms differ too, since they depend on charges and have other fitted numbers. In the binding between layers, chains or molecules, that difference outweighed the triples in about half of 38 crystals that we compared. For some elements the pairs' strength can change abruptly with the number of neighbours, which put steps of up to 75 meV per atom in the energies of their measured crystals as we scaled the cells. Such steps turned up with Cr, Mn, Fe, Co, Ni, Ge, Mo, Tc, Ru, Pd, In, Sn, W, Re, Tl and Pb, though seldom with some of them.", "caveats": ["In our tests, without D3, r²SCAN made most magnetic metals' net moments too large, a few by over half. A weak moment can be several times too large, and even a large one may not be real.", "r²SCAN puts the magnetic metals Cr, Fe and Co too low in energy beside many of their compounds, so one that has been made can seem unstable, most of all where that element is among its competing phases. In our tests, the formation energies of CoSb, Co₂P, Zr₂Co, HfCo₂, FeGe, FeSi and Cr₃Si lay about 0.1 to 0.2 eV per atom above measured ones, but those of Pt's alloys with Cr or Fe (CrPt₃, FePt, FePt₃ and Fe₃Pt) lay about as far below."]}, "notes": ["r²SCAN puts the magnetic metals Cr, Fe and Co too low in energy beside many of their compounds, so one that has been made can seem unstable, most of all where that element is among its competing phases. In our tests, the formation energies of CoSb, Co₂P, Zr₂Co, HfCo₂, FeGe, FeSi and Cr₃Si lay about 0.1 to 0.2 eV per atom above measured ones, but those of Pt's alloys with Cr or Fe (CrPt₃, FePt, FePt₃ and Fe₃Pt) lay about as far below.", "In our tests, without D3, r²SCAN made most magnetic metals' net moments too large, a few by over half. A weak moment can be several times too large, and even a large one may not be real.", "The dispersion term of r²SCAN+D3 can change abruptly with an atom's number of neighbours. As we scaled measured crystals' cells, this put steps of up to 43 meV per atom in the energies of some with Fe. We didn't check this crystal or its elements' references for such a step. One could make its cell and energy wrong."], "values": {"volume_Å3_per_atom": 13.95, "density_g_per_cm3": 4.02, "formation_energy_eV_per_atom": -0.23, "band_gap_eV": 0.0, "magnetic_order": "antiferromagnetic", "net_spin_moment_μB_per_formula_unit": 0.0, "largest_atomic_spin_moment_μB": 1.23}, "structure": {"cell": {"a": 15.264, "b": 7.967, "c": 12.286, "beta": 107.74}, "sites": [["Fe", "4i", 0.098, 0, 0.5152], ["Fe", "4i", 0.0981, 0, 0.8759], ["Fe", "4i", 0.4102, 0, 0.5123], ["Fe", "4i", 0.4154, 0, 0.1172], ["Fe", "8j", 0.1803, 0.2949, 0.2227], ["Al", "2a", 0, 0, 0], ["Al", "4h", 0, 0.2482, 0.5], ["Al", "4i", 0.02, 0, 0.6703], ["Al", "4i", 0.1734, 0, 0.2171], ["Al", "4i", 0.194, 0, 0.7278], ["Al", "4i", 0.2603, 0, 0.5431], ["Al", "4i", 0.2632, 0, 0.9628], ["Al", "4i", 0.4151, 0, 0.7129], ["Al", "4i", 0.4261, 0, 0.9198], ["Al", "4i", 0.4331, 0, 0.3257], ["Al", "8j", 0.0077, 0.233, 0.1699], ["Al", "8j", 0.1326, 0.2105, 0.3903], ["Al", "8j", 0.1378, 0.2176, 0.0222], ["Al", "8j", 0.1785, 0.2815, 0.8347], ["Al", "8j", 0.1857, 0.284, 0.6115]], "relaxed_in": "r²SCAN+D3", "starting_structure": "a calculated one from the Materials Project", "before_relaxation": {"space_group": "C2/m", "cell": {"a": 15.302, "b": 7.987, "c": 12.301, "beta": 107.75}, "sites": [["Fe", "4i", 0.0967, 0, 0.5145], ["Fe", "4i", 0.0979, 0, 0.8763], ["Fe", "4i", 0.4092, 0, 0.5121], ["Fe", "4i", 0.4154, 0, 0.118], ["Fe", "8j", 0.1806, 0.2944, 0.2231], ["Al", "2a", 0, 0, 0], ["Al", "4h", 0, 0.251, 0.5], ["Al", "4i", 0.0206, 0, 0.6709], ["Al", "4i", 0.1748, 0, 0.2184], ["Al", "4i", 0.1942, 0, 0.7283], ["Al", "4i", 0.2599, 0, 0.544], ["Al", "4i", 0.263, 0, 0.9627], ["Al", "4i", 0.4147, 0, 0.7135], ["Al", "4i", 0.426, 0, 0.9202], ["Al", "4i", 0.434, 0, 0.3266], ["Al", "8j", 0.0072, 0.2342, 0.1689], ["Al", "8j", 0.1318, 0.2133, 0.3906], ["Al", "8j", 0.1376, 0.2186, 0.0223], ["Al", "8j", 0.1778, 0.2797, 0.8352], ["Al", "8j", 0.1853, 0.2827, 0.6111]]}}, "notes_on_the_results": {"notes": ["Relaxed Fe₄Al₁₃: space group C2/m, 51 atoms in the primitive cell, 13.95 Å³ per atom, 4.02 g/cm³", "Neighbours: Fe1 and Fe3 have 10 Al at 2.39 to 2.77 Å and 1 Fe at 2.85 to 2.90 Å. Fe2 has 10 Al at 2.41 to 2.68 Å. Fe4 has 11 Al at 2.44 to 2.79 Å. Fe5 has 9 Al at 2.35 to 2.58 Å. Al1 has 2 Fe at 2.44 Å and 10 Al (4 at 2.68, 4 at 2.77 and 2 at 3.13 Å) [distorted cuboctahedron]. Al2 has 4 Fe (2 at 2.45 and 2 at 2.46 Å) and 8 Al at 2.76 to 2.88 Å. Al3 has 3 Fe (2 at 2.44 and 1 at 2.54 Å) and 7 Al (1 at 2.53, 2 at 2.78 and 4 at 2.83 Å). Al4 has 2 Fe at 2.35 Å (175° apart) and 11 Al at 2.87 to 3.13 Å. Al5 and Al9 have 4 Fe at 2.45 to 2.66 Å and 7 Al at 2.50 to 2.76 Å. Al6 and Al7 have 2 Fe at 2.39 to 2.51 Å and 10 Al at 2.63 to 2.94 Å. Al8 has 4 Fe (1 at 2.44, 2 at 2.47 and 1 at 2.79 Å) and 7 Al (2 at 2.50, 3 at 2.63 and 2 at 2.64 Å). Al10 has 3 Fe (1 at 2.42, 1 at 2.49 and 1 at 2.60 Å) and 7 Al at 2.50 to 2.88 Å. Al11 has 3 Fe (1 at 2.41, 1 at 2.52 and 1 at 2.56 Å) and 9 Al at 2.64 to 3.07 Å. Al12, Al14 and Al15 have 3 Fe at 2.44 to 2.77 Å and 9 Al at 2.61 to 3.07 Å. Al13 has 3 Fe (1 at 2.43, 1 at 2.44 and 1 at 2.79 Å) and 9 Al at 2.61 to 3.07 Å.", "Formation energy: −0.230 eV per atom, from ferromagnetic bcc Fe (space group Im-3m) and fcc Al (space group Fm-3m).", "Magnetism: antiferromagnetic, with no net moment. Spins are parallel out to 3.27 Å, and opposed in all of the Fe2–Fe4 pairs at 3.99 Å and in all of the Fe1–Fe3 pairs at 4.00 Å. The moments within atomic spheres, whose radii are about 0.4 of each atom's shortest bond and so grow with it, are Fe1 ±1.03, Fe2 ±0.81, Fe3 ±1.23, Fe4 ±0.92, Fe5 ±0.82, Al4 ±0.04 μB.", "This is the lowest state found from 66 collinear starts. On the structure relaxed from parallel spins, rougher runs with fewer k-points give the states these energies in meV per Fe, by the share of pairs that are opposed: none of Fe1–Fe1 at 2.86 Å, none of Fe3–Fe3 at 2.87 Å, none of Fe2–Fe4 at 3.98 Å, all of Fe4–Fe4 at 4.43 Å and all of Fe1–Fe3 at 4.78 Å (0.2 to 0.9 μB on only 2/3 of the Fe), −4.0; none of Fe1–Fe1 at 2.86 Å, none of Fe3–Fe3 at 2.87 Å, none of Fe2–Fe4 at 3.98 Å, none of Fe4–Fe4 at 4.43 Å and all of Fe1–Fe3 at 4.78 Å (0.4 to 0.9 μB on only 2/3 of the Fe), −2.9; this order (none of Fe1–Fe1 at 2.86 Å, none of Fe3–Fe3 at 2.87 Å, all of Fe2–Fe4 at 3.98 Å, none of Fe4–Fe4 at 4.43 Å and none of Fe1–Fe3 at 4.78 Å), −1.7; parallel (0.3 to 0.9 μB on only half of the Fe), 0; all of Fe1–Fe1 at 2.86 Å, all of Fe3–Fe3 at 2.87 Å, all of Fe4–Fe4 at 4.43 Å and none of Fe1–Fe3 at 4.78 Å (0.3 μB on only half of the Fe), +8.9. With each relaxed and with the full k-points, this state lies 4.2 meV per Fe below parallel spins. The order that is lowest in the list ends 1.3 meV per Fe above this one. The list leaves out further states, from −1.2 up.", "Band gap (r²SCAN+D3): none, so it is a metal. The density of states at the Fermi level, averaged over about 0.1 eV, is 0.31 per eV per atom."]}, "run_times": {"this_calculation": ["The learned potential PET-OMat, first guess at the structure, which DFT may not use (51 atoms): 12 s on 4 vCPUs (AMD EPYC).", "r²SCAN+D3 single point, 41 runs: from 12 s (51 atoms, 64 k-points, light settings) to 5.0 min (51 atoms, 160 k-points, spin-polarised) on 16 vCPUs, summing to 69 min.", "r²SCAN+D3 relaxation, 4 runs (spin-polarised): from 2.6 min (51 atoms, 72 k-points, 5 steps) to 6.7 min (102 atoms, 80 k-points, 4 steps) on 16 vCPUs, summing to 16 min.", "r²SCAN+D3 single point, 29 runs (spin-polarised, light settings): from 2.2 min to 15 min (both of those: 51 atoms, 64 k-points) on 16 vCPUs, summing to 3.4 h.", "r²SCAN+D3 single point, 7 runs (spin-polarised, light settings): from 6.0 min (51 atoms, 64 k-points) to 52 min (102 atoms, 32 k-points) on 32 vCPUs, summing to 1.9 h.", "r²SCAN+D3 single point, with its SCF unconverged, 3 runs (spin-polarised, light settings): from 9.0 min (102 atoms, 32 k-points) to 14 min (51 atoms, 64 k-points) on 16 vCPUs (AMD EPYC), summing to 34 min.", "r²SCAN+D3 relaxation, with its SCF unconverged (51 atoms, 64 k-points, spin-polarised, 6 steps): 27 min on 16 vCPUs (AMD EPYC).", "r²SCAN+D3 relaxation (51 atoms, 64 k-points, spin-polarised, 8 steps): 83 min on 32 vCPUs (Intel Xeon).", "r²SCAN+D3 single point with band energies (102 atoms, 80 k-points, bands at 70 k-points, spin-polarised): 5.0 min on 16 vCPUs (AMD EPYC).", "s-dftd3, D3 dispersion energies at several volumes (51 atoms): 1 s on 4 vCPUs (AMD EPYC).", "Together these used 200 vCPU-hours."]}}